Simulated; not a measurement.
{"material": "amorphous Zn₃₀In₂₆Sn₂₃Ga₂₁ oxide", "family": "amorphous oxide semiconductors", "design": {"base": "In", "second": "Zn", "second_percent": 30, "third": "Ga", "third_percent": 21, "fourth": "Sn", "fourth_percent": 23}, "nominal_atomic_percent": {"Ga": 8.52, "In": 10.55, "O": 59.43, "Sn": 9.33, "Zn": 12.17}, "method": "One cell of this glass, which learned potentials quenched from the melt and DFT then relaxed. One cell's values scatter about the glass's. Springs kept the hot anions from pairing. So fast a quench leaves more disorder than a real glass has, and the composition may really crystallise or unmix. VASP then calculated the cells in r²SCAN+rVV10 at one k-point, without spin. A cell counts as relaxed if no force is over 0.15 eV/Å. A learned potential proposes how the ions follow a strain or a field, and directions in which it slides are pinned. That can leave one cell's modulus a fifth too high. The moduli are Voigt's averages, an upper bound. Neighbours are counted within 1.32 times the cation's usual distance to its three nearest anions, and their means are over the cations. The mean bond length averages each kind of bond's median. The formation energy is from the elements' crystals and molecules, whose runs had their own cutoff and k-meshes, with no correction. The electrons' responses are plain r²SCAN's. The spectrum is of independent electrons on a finer mesh, with the empty bands raised by HSE06's shift. Tauc's line is fitted where α is 30,000 to 200,000 per cm, and no gap is given where it ends well below the cells' lowest transitions. The index is at 633 nm, from ε∞ in a finite field, with that spectrum's dispersion.", "check_against_measurements": {"summary": "Against measurements on dense films and bulk glasses of oxides and oxynitrides, this method's mean error, and its root-mean-square error in a change, were: density 1% low and 5% (45 cases); Young's modulus 18% low and 21% (29 cases); index 1% high and 3% (34 cases); dielectric constant κ 3% low and 37% (76 cases); Tauc gap 13% low and 23% (31 cases, and 1 with no value). Over amorphous materials of all sorts, they were 1% high and 2% for 50 bond lengths, and 1% high and 13% for 53 coordination numbers. No formation energy or thermal conductivity was compared.", "properties": {"density": {"bar": "met", "least_change_taken_as_resolved": "12%"}, "Young's modulus": {"bar": "missed, with an error in a change of 21% (23% among films), against a bar of 11% and 64% for predicting no change", "least_change_taken_as_resolved": "26%"}, "refractive index": {"bar": "missed, with an error in a change of 4.1% among films, against a bar of 3.5% and 19% for predicting no change", "least_change_taken_as_resolved": "7%"}, "dielectric constant κ": {"bar": "missed, with an error in a change of 37% (45% among films), against a bar of 15% and 90% for predicting no change", "least_change_taken_as_resolved": "57%"}, "mean bond length": {"bar": "missed, with an error in a change of 2.7% among films, against a bar of 2% and 22% for predicting no change", "least_change_taken_as_resolved": "4%"}, "mean coordination number": {"bar": "missed, with an error in a change of 13% (15% among films), against a bar of 10% and 69% for predicting no change", "least_change_taken_as_resolved": "17%"}}}, "atoms_in_the_cell": {"Ga": 8, "In": 10, "O": 57, "Sn": 9, "Zn": 12}, "density_g_per_cm3": 6.213, "youngs_modulus_gpa": 114.008, "mean_coordination": 5.051, "mean_bond_length_angstrom": 2.04, "formation_energy_ev_per_atom": -1.788, "bulk_modulus_gpa": 124.281, "shear_modulus_gpa": 42.316, "failures": [], "structure_from_the_learned_potential": {"cubic_cell_side_angstrom": 10.61, "positions_angstrom": {"Ga": [[5.183, 6.059, 9.412], [6.053, 6.784, 4.283], [10.581, 8.549, 3.405], [5.549, 10.573, 3.69], [1.988, 2.778, 6.111], [4.862, 3.453, 4.08], [3.389, 4.841, 1.033], [10.123, 10.398, 0.692]], "In": [[8.281, 6.436, 7.652], [4.996, 4.572, 6.827], [7.428, 1.167, 1.28], [1.395, 2.397, 1.145], [6.91, 3.161, 9.161], [0.717, 1.105, 8.841], [5.758, 8.471, 0.98], [2.112, 4.985, 3.872], [1.734, 5.176, 8.362], [7.697, 10.134, 8.787]], "O": [[7.08, 1.197, 9.879], [0.21, 2.758, 10.104], [5.98, 10.441, 1.938], [5.453, 7.837, 9.561], [9.415, 1.084, 1.851], [3.841, 5.869, 8.091], [7.632, 7.675, 4.386], [2.102, 5.265, 10.357], [9.779, 9.733, 4.527], [9.649, 7.875, 6.605], [8.112, 2.751, 7.541], [3.128, 0.609, 9.082], [8.871, 2.521, 5.028], [10.05, 8.75, 1.594], [7.282, 8.451, 7.413], [2.71, 1.103, 2.155], [0.698, 3.74, 2.667], [9.332, 7.45, 9.17], [7.953, 4.143, 10.6], [1.427, 8.32, 9.852], [0.298, 2.025, 6.992], [1.664, 9.285, 3.377], [4.638, 1.597, 3.842], [3.664, 8.825, 1.175], [10.102, 4.884, 8.24], [3.852, 8.855, 7.166], [7.021, 0.04, 4.746], [5.129, 5.196, 0.432], [3.641, 4.016, 2.726], [0.99, 10.084, 7.377], [7.253, 6.715, 1.317], [5.405, 6.528, 5.992], [1.001, 1.548, 4.522], [6.608, 5.355, 8.345], [10.13, 6.019, 0.748], [2.835, 6.821, 4.623], [5.195, 7.586, 2.892], [3.496, 3.898, 5.354], [2.461, 6.345, 2.042], [6.071, 5.004, 3.57], [2.351, 3.29, 7.869], [8.76, 5.265, 5.922], [2.999, 1.12, 5.994], [0.828, 4.343, 5.624], [4.049, 9.644, 4.218], [1.172, 0.408, 0.248], [5.117, 3.023, 8.226], [9.746, 10.237, 9.448], [6.18, 2.779, 1.789], [5.972, 0.444, 7.327], [3.304, 3.003, 0.385], [1.323, 6.896, 7.221], [6.219, 3.223, 5.472], [8.502, 4.224, 2.756], [8.629, 0.112, 6.819], [0.034, 6.735, 3.759], [7.654, 9.19, 0.173]], "Sn": [[9.731, 3.614, 6.668], [7.279, 1.55, 6.12], [3.245, 8.018, 3.015], [6.874, 4.711, 1.611], [8.823, 7.553, 0.478], [0.286, 8.44, 8.222], [2.629, 0.487, 4.007], [4.006, 0.156, 7.374], [8.209, 9.073, 5.622]], "Zn": [[3.127, 7.239, 6.444], [7.761, 4.27, 4.542], [2.634, 9.77, 10.528], [3.561, 2.592, 9.193], [4.363, 2.045, 1.756], [0.012, 6.401, 5.672], [1.357, 6.88, 0.486], [10.583, 0.35, 5.891], [5.47, 7.952, 7.522], [10.043, 2.306, 3.438], [10.049, 5.308, 2.566], [9.841, 4.39, 10.164]]}}, "structure_relaxed_by_dft": {"cubic_cell_side_angstrom": 10.612, "positions_angstrom": {"Ga": [[5.17, 6.067, 9.416], [6.053, 6.788, 4.285], [10.584, 8.543, 3.411], [5.556, 10.572, 3.686], [1.981, 2.768, 6.103], [4.855, 3.452, 4.074], [3.382, 4.837, 1.033], [10.127, 10.396, 0.692]], "In": [[8.285, 6.434, 7.657], [4.99, 4.561, 6.827], [7.439, 1.191, 1.291], [1.395, 2.394, 1.146], [6.91, 3.173, 9.167], [0.702, 1.107, 8.839], [5.761, 8.479, 0.978], [2.099, 4.997, 3.876], [1.727, 5.166, 8.362], [7.7, 10.141, 8.787]], "O": [[7.121, 1.212, 9.888], [0.225, 2.77, 10.094], [5.983, 10.459, 1.924], [5.439, 7.852, 9.564], [9.43, 1.097, 1.856], [3.829, 5.859, 8.09], [7.636, 7.683, 4.386], [2.088, 5.261, 10.357], [9.775, 9.741, 4.522], [9.656, 7.886, 6.599], [8.112, 2.753, 7.548], [3.143, 0.593, 9.083], [8.866, 2.52, 5.029], [10.05, 8.745, 1.597], [7.292, 8.45, 7.416], [2.701, 1.103, 2.164], [0.697, 3.739, 2.67], [9.34, 7.45, 9.169], [7.961, 4.144, 0.001], [1.432, 8.327, 9.846], [0.291, 2.029, 6.994], [1.667, 9.284, 3.394], [4.64, 1.594, 3.838], [3.669, 8.839, 1.18], [10.094, 4.891, 8.238], [3.867, 8.846, 7.148], [7.02, 0.036, 4.76], [5.13, 5.191, 0.435], [3.624, 4.022, 2.731], [1.001, 10.091, 7.372], [7.246, 6.716, 1.304], [5.406, 6.513, 5.994], [1.011, 1.555, 4.53], [6.605, 5.36, 8.356], [10.133, 6.03, 0.752], [2.846, 6.819, 4.622], [5.202, 7.597, 2.887], [3.485, 3.9, 5.356], [2.462, 6.358, 2.038], [6.058, 5.005, 3.566], [2.351, 3.283, 7.866], [8.748, 5.267, 5.924], [3.015, 1.114, 5.995], [0.818, 4.348, 5.622], [4.055, 9.639, 4.219], [1.177, 0.411, 0.242], [5.119, 3.019, 8.226], [9.749, 10.241, 9.442], [6.173, 2.787, 1.79], [5.984, 0.441, 7.344], [3.306, 2.99, 0.387], [1.32, 6.89, 7.224], [6.212, 3.216, 5.481], [8.493, 4.223, 2.761], [8.64, 0.117, 6.823], [0.048, 6.72, 3.764], [7.655, 9.191, 0.167]], "Sn": [[9.725, 3.616, 6.669], [7.283, 1.55, 6.126], [3.249, 8.021, 3.016], [6.872, 4.716, 1.611], [8.822, 7.556, 0.473], [0.293, 8.441, 8.212], [2.633, 0.48, 4.012], [4.019, 0.144, 7.373], [8.214, 9.079, 5.627]], "Zn": [[3.126, 7.225, 6.449], [7.746, 4.275, 4.548], [2.645, 9.778, 10.526], [3.558, 2.584, 9.194], [4.366, 2.023, 1.752], [0.009, 6.394, 5.679], [1.357, 6.896, 0.485], [10.584, 0.349, 5.89], [5.483, 7.939, 7.514], [10.038, 2.314, 3.442], [10.044, 5.302, 2.56], [9.851, 4.399, 10.174]]}}, "run_times": ["melt and quench on the learned potential PET-MAD-S 1.6 (with VASP's single points, to correct its pressure), 6 runs (96 to 103 atoms): 2,614 to 5,480 s each on 16 vCPUs (AMD EPYC).", "r²SCAN+rVV10 relaxation in VASP, 6 runs (96 to 103 atoms): 838 to 2,167 s each on 16 vCPUs (AMD EPYC, Intel Xeon).", "r²SCAN response to a field in VASP, 4 runs (99 to 103 atoms): 2,622 to 4,084 s each on 16 vCPUs (AMD EPYC).", "r²SCAN+rVV10 force constants in VASP, 4 runs (99 to 103 atoms): 1,752 to 2,361 s each on 16 vCPUs (AMD EPYC, Intel Xeon).", "r²SCAN+rVV10 elastic constants in VASP, 5 runs (96 to 103 atoms): 2,151 to 3,887 s each on 16 vCPUs (AMD EPYC, Intel Xeon).", "HSE06 levels in VASP, 4 runs (99 to 103 atoms): 201 to 290 s each on 16 vCPUs (AMD EPYC, Intel Xeon).", "r²SCAN optical spectrum in VASP, 4 runs (99 to 103 atoms): 1,062 to 2,158 s each on 16 vCPUs (AMD EPYC, Intel Xeon).", "r²SCAN+rVV10 elastic constants in VASP, with no result: 2,840 s on 16 vCPUs (AMD EPYC)."]}